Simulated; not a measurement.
{"formula": "Ta8Pt", "space_group": "Fmmm", "property": "Bader charges", "method": {"name": "r²SCAN, with Bader's analysis of the density", "program": "our DFT code", "known_error": "In our tests on over 100 crystals, our DFT code's and VASP's mean charges of an element differed by 0.01 e in the median, and by about 0.3 e at most, in perchlorates, where our DFT code's match a calculation with all the electrons."}, "notes": ["Sites are numbered by element in the order of the structure's list, and are given only where an element's atoms differ by 0.05 e or more.", "A Bader charge is not an oxidation state: in a salt it's usually smaller, and in an alloy it also counts how the atoms share the space.", "Our own script averages the atoms' charges, and gives any maximum of the density on a bond between two like atoms of a non-metal or metalloid to those atoms.", "Electrons between the atoms, as in an electride, count as an atom's unless the density has a maximum there.", "The values leave out spin–orbit coupling."], "caution": "The crystal's structure or ground state is in some doubt; see the notes after the results.", "values": {"mean_charges_e": {"Ta": 0.23, "Pt": -1.82}, "charges_of_unlike_sites_e": {"Ta1": 0.33, "Ta2": 0.03, "Ta3": 0.27}, "mean_basin_volumes_Å3": {"Ta": 17.0, "Pt": 22.3}}, "structure": {"cell": {"a": 4.667, "b": 9.901, "c": 13.693}, "sites": [["Ta", "8h", 0, 0.3344, 0], ["Ta", "8i", 0, 0, 0.3339], ["Ta", "16m", 0, 0.1662, 0.1667], ["Pt", "4a", 0, 0, 0]], "relaxed_in": "r²SCAN", "starting_structure": "a calculated one from the Alexandria database"}, "ground_state": {"method": "r²SCAN", "program": "our DFT code", "energy_above_hull_meV_per_atom": 60, "magnetic_order": "none"}, "notes_on_the_results": {"notes": ["The remaining notes are on the crystal's structure and ground state.", "Another structure of this formula, one from Alexandria in space group I4/mmm, lies 46 meV per atom below the crystal."]}, "run_times": {"this_property": ["Our DFT code, r²SCAN single point with Bader charges (9 atoms, 648 k-points): 1.8 min on 4 vCPUs (Intel Xeon)."]}}